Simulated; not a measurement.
{"material": "ErGa₂ on GaN(10-10)", "family": "contacts to nitride semiconductors", "design": {"semiconductor": "GaN", "face": "(10-10)", "contact": "ErGa2"}, "name": "ErGa₂ on GaN(10-10)", "semiconductor": "GaN", "semiconductor_face": "(10-10)", "contact": "ErGa2", "contact_structure": "relaxed from COD 1525485", "contact_space_group": "P6/mmm", "spin": "none, so any magnetic order is left out", "terminating_element": null, "segregated_element": null, "method": "Periodic cells of alternating semiconductor and contact, each with two interfaces and its own orientation of the contact, which takes the strain. The learned potential PET-MAD chose each cell's endings and arrangement. Our DFT code then relaxed all but the semiconductor's middle in r²SCAN (PAW, 480 eV). A barrier joins r²SCAN's Fermi level to the bulk's HSE06 band edges through the electrostatic potential in that middle, with spin–orbit coupling in the valence edge. It and the interface energy are means of the cell's two interfaces. The interface energy is against the bulk semiconductor and the strained contact, whose strain energy is the learned potential's, at the chemical potentials given, which are in the middle of any range that is left free, and against the pure element for any added atoms. That with no reservoir has each cell at the potentials that favour it least, of those that the two crystals allow. A relaxation has settled once its forces are under 0.12 eV/Å and the next step promises under 0.03 eV, or once they are under 0.35 eV/Å and two steps have gained under 0.03 eV.", "check_against_measurements": {"summary": "This method failed its comparison with measurements on such contacts. Against published electron barriers of 13 contacts on GaN and AlN, it was 1.16 eV off (root mean square), though studies of n-type and p-type layers differ by more than that among themselves. Within one study, the difference between two contacts was 1.00 eV off, which is worse than the 0.42 eV of predicting none. AlGaN₂, BN, most compounds and interface energies are unchecked. That comparison came before the search was made to favour stoichiometric faces, and a rerun of most of its cases was still worse than predicting none. The calculated gaps of GaN and AlN are 3.15 and 5.61 eV, against a measured 3.43 (Liu et al., MRS Proceedings) and 6.02 (Physical Review B 82, 075208, 2010). So these values are this method's, and aren't known to be a real contact's.", "properties": {}}, "known_limit": "Where our DFT code holds a lanthanide's 4f shell in the core, it uses pslibrary's PAW files with an added f projector. That projector was set by agreement with VASP, so a repeat in VASP isn't wholly independent.", "notes": ["the 4f electrons of Er are held in the core, as for a trivalent atom", "every interface is clean and at 0 K; the search lets the outer 3 to 4 Å of each crystal mix, which for a reactive metal can take up most or all of the contact, as that may be only 11 Å thick", "the search is short and can miss the lowest arrangement, and the barriers have no image lowering or band bending", "the k-mesh is shifted to leave out the zone's centre, so states at a band's very edge aren't sampled; a negative barrier means that the Fermi level lies in the band, and its size is rough", "VASP supplied the band edges' small steps from the k-mesh to the true extrema, and the spin–orbit shift", "the learned potential was given Y in place of Er", "in choosing the cells, any more or less N than a stoichiometric face has was priced at whichever end of the semiconductor's range of chemical potentials favours it least"], "caution": "Some of these results are doubtful; see the notes after them.", "electron_barrier_eV": 0.52, "hole_barrier_eV": 2.63, "hse06_band_gap_eV": 3.15, "interface_energy_J_per_m2": 0.56, "interface_energy_with_no_reservoir_J_per_m2": 1.29, "values_are": "means over the cells", "cells_without_a_result": 0, "barrier_standard_error_eV": 0.34, "barrier_standard_error_is": "from the difference between a cell's two interfaces", "chemical_potentials_against_the_elements_eV": {"Ga": -0.55, "N": -0.76, "Er": -1.1}, "cells": [{"contact_face": "(10-11)", "contact_strains_percent": [2.4, -4.1], "area_angstrom2": 66.2, "formula": "Er19Ga94N66", "electron_barrier_eV": 0.57, "hole_barrier_eV": 2.58, "interface_energy_J_per_m2": 0.67, "rough_electron_barriers_at_the_semiconductors_upper_and_lower_faces_from_the_field_in_its_middle_eV": [1.06, 0.08], "k_mesh": [4, 4, 1], "largest_force_eV_per_angstrom": 0.073, "relaxation_settled": true, "thickest_mixed_layer_angstrom": 0.2, "contact_atoms": 49, "contact_atoms_over_3.6_angstrom_from_the_semiconductors": 32, "structure_from_the_learned_potential": {"lattice_angstrom": [[6.377, 5.194, 0.0], [-6.377, 5.194, 0.0], [5.132, -0.014, 37.977]], "species": ["Ga", "Ga", "Ga", "Er", "Er", "Er", "Ga", "Ga", "Ga", "Ga", "Ga", "Ga", "Er", "Er", "N", "Er", "Er", "Ga", "N", "N", "N", "N", "Ga", "Ga", "Ga", "N", "N", "N", "N", "Ga", "Ga", "Ga", "Ga", "Ga", "N", "Ga", "N", "N", "Ga", "Ga", "N", "N", "N", "N", "N", "Ga", "Ga", "Ga", "Ga", "Ga", "N", "Ga", "N", "Ga", "N", "Ga", "N", "Ga", "N", "Ga", "N", "Ga", "N", "Ga", "N", "Ga", "N", "Ga", "N", "Ga", "N", "Ga", "N", "Ga", "N", "Ga", "N", "Ga", "N", "Ga", "N", "Ga", "N", "Ga", "N", "Ga", "N", "Ga", "N", "Ga", "N", "Ga", "N", "Ga", "N", "Ga", "N", "Ga", "N", "Ga", "N", "Ga", "N", "Ga", "N", "Ga", "N", "Ga", "N", "Ga", "N", "Ga", "N", "Ga", "Ga", "Ga", "Ga", "N", "N", "N", "N", "N", "N", "N", "N", "Ga", "Ga", "Ga", "Ga", "Ga", "Ga", "Ga", "Ga", "N", "N", "N", "N", "N", "N", "Ga", "N", "Ga", "Ga", "Ga", "N", "Er", "Er", "N", "Er", "Ga", "Ga", "Ga", "Ga", "Ga", "Ga", "Er", "Er", "Er", "Ga", "Ga", "Ga", "Ga", "Ga", "Ga", "Er", "Er", "Er", "Ga", "Ga", "Ga", "Ga", "Ga", "Ga", "Er", "Er", "Er", "Ga", "Ga", "Ga"], "cartesian_positions_angstrom": [[0.535, 6.655, -15.259], [-3.711, 6.635, -15.221], [-1.588, 1.485, -15.323], [0.546, 9.687, -15.175], [2.658, 4.49, -15.196], [-1.582, 4.596, -14.889], [-1.586, 7.768, -14.625], [0.55, 2.484, -14.45], [2.65, 7.672, -14.436], [4.789, 4.996, -13.094], [-5.61, 5.683, -12.57], [2.429, 5.67, -12.581], [0.063, 7.23, -12.095], [-3.229, 7.238, -12.094], [-1.591, 5.466, -12.041], [-3.274, 3.709, -11.902], [0.091, 3.692, -11.899], [4.779, 5.088, -10.282], [-1.596, 8.278, -10.284], [1.595, 8.401, -10.203], [1.592, 3.207, -10.199], [-1.595, 3.244, -10.183], [-4.886, 5.23, -10.102], [1.696, 5.23, -10.103], [-1.593, 5.236, -10.027], [-3.227, 5.853, -9.217], [0.038, 5.854, -9.215], [-0.088, 0.592, -9.195], [3.272, 5.786, -9.193], [0.004, 7.828, -9.162], [3.213, 7.733, -9.176], [-0.028, 2.538, -9.172], [-3.195, 7.825, -9.16], [-3.203, 5.177, -7.338], [-3.19, 3.224, -7.379], [0.015, 5.177, -7.338], [0.0, 3.224, -7.378], [-0.006, 8.427, -7.356], [-0.025, 10.378, -7.325], [3.212, 5.184, -7.325], [3.193, 3.233, -7.355], [-1.595, 5.819, -6.461], [-4.792, 5.827, -6.453], [1.603, 5.827, -6.452], [4.782, 5.838, -6.418], [1.598, 7.782, -6.429], [1.591, 2.588, -6.428], [-1.594, 7.773, -6.422], [-1.595, 2.596, -6.423], [1.596, 5.193, -4.585], [1.593, 3.238, -4.612], [-1.594, 5.194, -4.586], [-1.595, 3.243, -4.608], [4.783, 5.19, -4.573], [-1.594, 8.428, -4.609], [-4.784, 5.193, -4.585], [1.594, 8.432, -4.613], [0.0, 2.599, -3.682], [0.0, 0.642, -3.682], [-3.188, 2.599, -3.682], [3.188, 5.836, -3.682], [3.188, 2.599, -3.682], [-3.188, 5.836, -3.682], [0.0, 7.792, -3.682], [0.0, 5.836, -3.682], [3.188, 5.196, -1.841], [3.188, 3.239, -1.841], [0.0, 5.196, -1.841], [0.0, 3.239, -1.841], [0.0, 0.002, -1.841], [0.0, 8.433, -1.841], [-3.188, 5.196, -1.841], [-3.188, 3.239, -1.841], [1.594, 2.599, -0.92], [-4.783, 5.836, -0.92], [-1.594, 2.599, -0.92], [4.783, 5.836, -0.92], [-1.594, 7.792, -0.92], [-1.594, 5.836, -0.92], [1.594, 7.792, -0.92], [1.594, 5.836, -0.92], [4.783, 5.196, 0.92], [-1.594, 8.433, 0.92], [1.594, 5.196, 0.92], [1.594, 3.239, 0.92], [-4.783, 5.196, 0.92], [1.594, 8.433, 0.92], [-1.594, 5.196, 0.92], [-1.594, 3.239, 0.92], [3.188, 2.599, 1.841], [-3.188, 5.836, 1.841], [0.0, 2.599, 1.841], [0.0, 0.642, 1.841], [0.0, 7.792, 1.841], [0.0, 5.836, 1.841], [-3.188, 2.599, 1.841], [3.188, 5.836, 1.841], [0.0, 0.002, 3.682], [0.0, 8.433, 3.682], [3.188, 5.196, 3.682], [3.188, 3.239, 3.682], [-3.188, 5.196, 3.682], [-3.188, 3.239, 3.682], [0.0, 5.196, 3.682], [0.0, 3.239, 3.682], [-1.592, 7.794, 4.598], [-1.594, 5.838, 4.599], [1.594, 2.594, 4.593], [-4.785, 5.836, 4.606], [1.594, 7.798, 4.593], [1.595, 5.842, 4.584], [-1.593, 2.6, 4.596], [4.781, 5.837, 4.601], [1.598, 5.19, 6.395], [4.781, 5.194, 6.426], [-1.597, 5.198, 6.426], [-4.787, 5.2, 6.443], [1.594, 8.44, 6.438], [-1.589, 3.24, 6.451], [1.595, 3.235, 6.449], [-1.592, 8.433, 6.456], [0.022, 5.848, 7.317], [3.172, 5.843, 7.333], [-3.184, 5.831, 7.35], [-0.018, 0.637, 7.365], [3.184, 7.804, 7.35], [-3.187, 7.778, 7.357], [0.003, 2.585, 7.357], [0.013, 7.81, 7.366], [0.055, 5.192, 9.099], [3.157, 5.182, 9.123], [-3.169, 5.21, 9.193], [6.323, 5.221, 9.208], [-3.204, 3.251, 9.195], [3.192, 3.233, 9.217], [0.026, 8.454, 9.235], [0.017, 3.238, 9.235], [-1.535, 5.818, 10.042], [-4.793, 5.834, 10.059], [-1.604, 2.629, 10.114], [4.709, 5.855, 10.144], [-1.57, 7.801, 10.142], [1.613, 7.803, 10.174], [1.607, 2.608, 10.201], [1.574, 5.82, 10.24], [3.302, 5.754, 11.978], [-0.454, 5.538, 11.953], [1.918, 8.153, 12.139], [-4.95, 5.283, 12.184], [-2.495, 3.329, 12.532], [-1.609, 8.193, 12.633], [1.887, 3.002, 12.723], [5.57, 4.852, 14.172], [1.439, 4.854, 14.296], [-2.748, 4.956, 14.312], [1.426, 7.817, 14.404], [-0.593, 2.623, 14.82], [-2.895, 7.879, 15.126], [3.547, 5.698, 15.268], [-5.0, 5.407, 15.419], [-0.66, 5.622, 15.342], [1.404, 1.965, 17.166], [-0.685, 7.168, 17.232], [3.536, 7.232, 17.131], [-2.742, 5.032, 17.532], [1.483, 5.06, 17.551], [5.518, 5.044, 17.58], [3.526, 2.811, 18.1], [1.406, 8.296, 17.647], [-0.686, 2.888, 17.923], [-4.97, 4.313, 19.792], [-0.692, 4.34, 19.851], [3.538, 4.268, 20.025], [3.534, 7.405, 20.222], [1.364, 2.187, 20.369], [-0.649, 7.379, 20.354], [-2.844, 5.324, 20.555], [1.443, 5.281, 20.68], [5.652, 5.261, 20.671]]}, "structure_relaxed_in_r2scan": {"lattice_angstrom": [[6.377, 5.194, 0.0], [-6.377, 5.194, 0.0], [5.149, 0.06, 37.738]], "species": ["Ga", "Ga", "Ga", "Er", "Er", "Er", "Ga", "Ga", "Ga", "Ga", "Ga", "Ga", "Er", "Er", "N", "Er", "Er", "Ga", "N", "N", "N", "N", "Ga", "Ga", "Ga", "N", "N", "N", "N", "Ga", "Ga", "Ga", "Ga", "Ga", "N", "Ga", "N", "N", "Ga", "Ga", "N", "N", "N", "N", "N", "Ga", "Ga", "Ga", "Ga", "Ga", "N", "Ga", "N", "Ga", "N", "Ga", "N", "Ga", "N", "Ga", "N", "Ga", "N", "Ga", "N", "Ga", "N", "Ga", "N", "Ga", "N", "Ga", "N", "Ga", "N", "Ga", "N", "Ga", "N", "Ga", "N", "Ga", "N", "Ga", "N", "Ga", "N", "Ga", "N", "Ga", "N", "Ga", "N", "Ga", "N", "Ga", "N", "Ga", "N", "Ga", "N", "Ga", "N", "Ga", "N", "Ga", "N", "Ga", "N", "Ga", "N", "Ga", "N", "Ga", "Ga", "Ga", "Ga", "N", "N", "N", "N", "N", "N", "N", "N", "Ga", "Ga", "Ga", "Ga", "Ga", "Ga", "Ga", "Ga", "N", "N", "N", "N", "N", "N", "Ga", "N", "Ga", "Ga", "Ga", "N", "Er", "Er", "N", "Er", "Ga", "Ga", "Ga", "Ga", "Ga", "Ga", "Er", "Er", "Er", "Ga", "Ga", "Ga", "Ga", "Ga", "Ga", "Er", "Er", "Er", "Ga", "Ga", "Ga", "Ga", "Ga", "Ga", "Er", "Er", "Er", "Ga", "Ga", "Ga"], "cartesian_positions_angstrom": [[0.531, 6.664, -15.214], [-3.696, 6.652, -15.203], [-1.582, 1.509, -15.277], [0.543, 9.673, -15.084], [2.666, 4.476, -15.104], [-1.585, 4.586, -14.806], [-1.59, 7.746, -14.54], [0.564, 2.506, -14.386], [2.65, 7.696, -14.367], [4.789, 5.003, -13.031], [-5.575, 5.703, -12.554], [2.389, 5.678, -12.564], [0.017, 7.237, -12.116], [-3.197, 7.247, -12.114], [-1.591, 5.48, -11.998], [-3.278, 3.705, -11.885], [0.09, 3.688, -11.887], [4.781, 5.135, -10.373], [-1.594, 8.286, -10.294], [1.608, 8.427, -10.177], [1.58, 3.233, -10.176], [-1.595, 3.259, -10.169], [-4.879, 5.263, -10.136], [1.691, 5.261, -10.139], [-1.592, 5.251, -10.026], [-3.225, 5.873, -9.192], [0.039, 5.874, -9.193], [-0.078, 0.603, -9.187], [3.265, 5.798, -9.187], [-0.0, 7.848, -9.186], [3.21, 7.74, -9.185], [-0.023, 2.546, -9.184], [-3.188, 7.846, -9.185], [-3.204, 5.192, -7.357], [-3.187, 3.234, -7.365], [0.016, 5.193, -7.358], [-0.001, 3.235, -7.365], [-0.007, 8.438, -7.349], [-0.025, 10.389, -7.349], [3.213, 5.196, -7.349], [3.196, 3.244, -7.349], [-1.594, 5.826, -6.449], [-4.792, 5.834, -6.441], [1.603, 5.834, -6.441], [4.782, 5.844, -6.414], [1.595, 7.789, -6.441], [1.594, 2.595, -6.441], [-1.594, 7.78, -6.434], [-1.594, 2.601, -6.431], [1.596, 5.196, -4.597], [1.594, 3.239, -4.606], [-1.594, 5.196, -4.598], [-1.594, 3.243, -4.6], [4.783, 5.194, -4.588], [-1.594, 8.43, -4.602], [-4.784, 5.196, -4.597], [1.594, 8.433, -4.606], [0.0, 2.599, -3.682], [0.0, 0.642, -3.682], [-3.188, 2.599, -3.682], [3.188, 5.836, -3.682], [3.188, 2.599, -3.682], [-3.188, 5.836, -3.682], [0.0, 7.792, -3.682], [0.0, 5.836, -3.682], [3.188, 5.196, -1.841], [3.188, 3.239, -1.841], [0.0, 5.196, -1.841], [0.0, 3.239, -1.841], [0.0, 0.002, -1.841], [0.0, 8.433, -1.841], [-3.188, 5.196, -1.841], [-3.188, 3.239, -1.841], [1.594, 2.599, -0.92], [-4.783, 5.836, -0.92], [-1.594, 2.599, -0.92], [4.783, 5.836, -0.92], [-1.594, 7.792, -0.92], [-1.594, 5.836, -0.92], [1.594, 7.792, -0.92], [1.594, 5.836, -0.92], [4.783, 5.196, 0.92], [-1.594, 8.433, 0.92], [1.594, 5.196, 0.92], [1.594, 3.239, 0.92], [-4.783, 5.196, 0.92], [1.594, 8.433, 0.92], [-1.594, 5.196, 0.92], [-1.594, 3.239, 0.92], [3.188, 2.599, 1.841], [-3.188, 5.836, 1.841], [0.0, 2.599, 1.841], [0.0, 0.642, 1.841], [0.0, 7.792, 1.841], [0.0, 5.836, 1.841], [-3.188, 2.599, 1.841], [3.188, 5.836, 1.841], [0.0, 0.002, 3.682], [0.0, 8.433, 3.682], [3.188, 5.196, 3.682], [3.188, 3.239, 3.682], [-3.188, 5.196, 3.682], [-3.188, 3.239, 3.682], [0.0, 5.196, 3.682], [0.0, 3.239, 3.682], [-1.593, 7.793, 4.61], [-1.593, 5.837, 4.592], [1.592, 2.593, 4.607], [-4.785, 5.834, 4.597], [1.593, 7.798, 4.604], [1.594, 5.841, 4.576], [-1.593, 2.6, 4.61], [4.781, 5.838, 4.592], [1.59, 5.192, 6.406], [4.78, 5.197, 6.437], [-1.6, 5.199, 6.44], [-4.792, 5.201, 6.454], [1.59, 8.441, 6.431], [-1.591, 3.242, 6.446], [1.587, 3.237, 6.442], [-1.594, 8.435, 6.445], [0.016, 5.851, 7.319], [3.166, 5.847, 7.319], [-3.19, 5.836, 7.343], [-0.019, 0.644, 7.36], [3.18, 7.807, 7.362], [-3.192, 7.78, 7.366], [-0.002, 2.59, 7.382], [0.008, 7.813, 7.377], [0.042, 5.2, 9.132], [3.144, 5.184, 9.13], [-3.177, 5.215, 9.211], [6.312, 5.23, 9.234], [-3.207, 3.262, 9.182], [3.183, 3.236, 9.194], [0.019, 8.464, 9.215], [0.009, 3.245, 9.233], [-1.545, 5.842, 10.046], [-4.802, 5.833, 10.071], [-1.612, 2.641, 10.139], [4.682, 5.872, 10.116], [-1.581, 7.822, 10.149], [1.602, 7.818, 10.174], [1.605, 2.609, 10.219], [1.574, 5.84, 10.223], [3.268, 5.809, 11.946], [-0.494, 5.618, 11.991], [1.925, 8.172, 12.118], [-4.885, 5.256, 12.193], [-2.477, 3.358, 12.497], [-1.598, 8.287, 12.582], [1.967, 3.017, 12.654], [5.605, 4.901, 14.08], [1.46, 4.841, 14.242], [-2.718, 4.89, 14.313], [1.458, 7.804, 14.378], [-0.568, 2.633, 14.816], [-2.86, 7.872, 15.063], [3.576, 5.698, 15.17], [-4.966, 5.446, 15.296], [-0.623, 5.641, 15.237], [1.426, 1.929, 17.087], [-0.668, 7.136, 17.131], [3.557, 7.152, 17.076], [-2.728, 4.988, 17.468], [1.482, 4.978, 17.466], [5.576, 4.985, 17.477], [3.552, 2.806, 17.981], [1.438, 8.174, 17.654], [-0.679, 2.82, 17.862], [-4.943, 4.286, 19.72], [-0.671, 4.302, 19.757], [3.559, 4.25, 19.914], [3.557, 7.396, 20.146], [1.402, 2.154, 20.242], [-0.636, 7.355, 20.219], [-2.817, 5.282, 20.456], [1.461, 5.262, 20.548], [5.673, 5.248, 20.555]]}}, {"contact_face": "(10-10)", "contact_strains_percent": [5.2, -6.4], "area_angstrom2": 66.2, "formula": "Er21Ga94N64", "electron_barrier_eV": 0.47, "hole_barrier_eV": 2.68, "interface_energy_J_per_m2": 0.45, "rough_electron_barriers_at_the_semiconductors_upper_and_lower_faces_from_the_field_in_its_middle_eV": [0.94, 0.0], "k_mesh": [4, 4, 1], "largest_force_eV_per_angstrom": 0.087, "relaxation_settled": true, "thickest_mixed_layer_angstrom": 0.0, "contact_atoms": 53, "contact_atoms_over_3.6_angstrom_from_the_semiconductors": 37, "structure_from_the_learned_potential": {"lattice_angstrom": [[3.188, 5.194, 0.0], [-9.565, 5.194, 0.0], [2.876, -3.487, 38.409]], "species": ["Ga", "Ga", "Ga", "Ga", "Ga", "Ga", "Ga", "Ga", "Er", "Er", "Er", "Er", "Ga", "Ga", "Ga", "N", "N", "Ga", "N", "N", "N", "N", "N", "N", "Ga", "Ga", "Ga", "Ga", "Ga", "Ga", "Ga", "N", "Ga", "N", "N", "N", "N", "N", "N", "N", "Ga", "Ga", "Ga", "Ga", "Ga", "N", "Ga", "N", "Ga", "N", "Ga", "N", "Ga", "N", "Ga", "N", "Ga", "N", "Ga", "N", "Ga", "N", "Ga", "N", "Ga", "N", "Ga", "N", "Ga", "N", "Ga", "N", "Ga", "N", "Ga", "N", "Ga", "N", "Ga", "N", "Ga", "N", "Ga", "N", "Ga", "N", "Ga", "N", "Ga", "N", "Ga", "N", "Ga", "N", "Ga", "N", "Ga", "N", "Ga", "N", "Ga", "N", "Ga", "N", "Ga", "N", "Ga", "N", "Ga", "Ga", "N", "Ga", "Ga", "N", "N", "N", "Ga", "N", "N", "Ga", "N", "Ga", "Ga", "N", "Ga", "Ga", "N", "Ga", "N", "N", "N", "Ga", "Ga", "N", "Ga", "N", "N", "Er", "N", "Er", "Er", "Er", "Er", "Ga", "Ga", "Ga", "Ga", "Ga", "Ga", "Ga", "Ga", "Er", "Er", "Er", "Er", "Ga", "Ga", "Ga", "Ga", "Ga", "Ga", "Ga", "Ga", "Er", "Er", "Er", "Er", "Ga", "Ga", "Ga", "Ga", "Ga", "Ga", "Ga", "Ga", "Er", "Er", "Er", "Er"], "cartesian_positions_angstrom": [[-4.848, 2.798, -14.237], [-0.007, 0.213, -14.242], [-5.378, 7.085, -14.162], [-0.912, 3.751, -14.124], [-5.17, 5.014, -12.882], [-1.274, 5.808, -12.846], [-7.527, 5.772, -12.829], [1.145, 5.324, -12.774], [-3.088, 3.303, -12.035], [-6.423, 8.615, -11.969], [-3.344, 7.43, -11.941], [-0.0, 2.231, -11.846], [-7.936, 5.213, -10.214], [-4.824, 5.1, -10.214], [-1.57, 5.226, -10.207], [-4.793, 8.382, -10.21], [-1.574, 3.197, -10.195], [1.547, 5.143, -10.164], [-4.775, 3.129, -10.169], [1.597, 3.156, -10.126], [-3.212, 5.825, -9.286], [-0.01, 0.649, -9.271], [-6.366, 5.77, -9.232], [-0.002, 5.786, -9.215], [-6.367, 7.72, -9.147], [-3.186, 2.544, -9.153], [-3.182, 7.787, -9.112], [0.002, 2.614, -9.068], [-3.194, 5.181, -7.378], [-6.376, 10.372, -7.371], [-6.377, 5.177, -7.347], [-6.37, 8.417, -7.366], [-0.003, 5.19, -7.332], [-3.184, 3.226, -7.367], [-3.193, 8.424, -7.334], [-0.003, 3.243, -7.301], [-7.974, 5.827, -6.464], [1.6, 5.828, -6.458], [-1.606, 5.83, -6.462], [-4.781, 5.824, -6.462], [-1.59, 7.783, -6.418], [-7.959, 7.78, -6.41], [-4.786, 7.777, -6.412], [-1.604, 2.588, -6.404], [-1.597, 5.197, -4.589], [-1.597, 3.242, -4.6], [1.597, 5.194, -4.587], [1.597, 3.239, -4.603], [-4.781, 5.194, -4.589], [-4.782, 3.239, -4.608], [-7.972, 5.195, -4.59], [-4.784, 8.433, -4.606], [-3.188, 2.599, -3.682], [0.0, 5.836, -3.682], [0.0, 2.599, -3.682], [0.0, 0.642, -3.682], [-3.188, 7.792, -3.682], [-3.188, 5.836, -3.682], [-6.377, 7.792, -3.682], [-6.377, 5.836, -3.682], [0.0, 5.196, -1.841], [0.0, 3.239, -1.841], [0.0, 0.002, -1.841], [-6.377, 8.433, -1.841], [-3.188, 5.196, -1.841], [-3.188, 3.239, -1.841], [-6.377, 5.196, -1.841], [-3.188, 8.433, -1.841], [-1.594, 2.599, -0.92], [1.594, 5.836, -0.92], [1.594, 2.599, -0.92], [-7.971, 5.836, -0.92], [-4.783, 2.599, -0.92], [-1.594, 5.836, -0.92], [-4.783, 7.792, -0.92], [-4.783, 5.836, -0.92], [1.594, 5.196, 0.92], [1.594, 3.239, 0.92], [-7.971, 5.196, 0.92], [-4.783, 8.433, 0.92], [-1.594, 5.196, 0.92], [-1.594, 3.239, 0.92], [-4.783, 5.196, 0.92], [-4.783, 3.239, 0.92], [0.0, 2.599, 1.841], [0.0, 0.642, 1.841], [-6.377, 7.792, 1.841], [-6.377, 5.836, 1.841], [-3.188, 2.599, 1.841], [0.0, 5.836, 1.841], [-3.188, 7.792, 1.841], [-3.188, 5.836, 1.841], [0.0, 0.002, 3.682], [-6.377, 8.433, 3.682], [-6.377, 5.196, 3.682], [-3.188, 8.433, 3.682], [0.0, 5.196, 3.682], [0.0, 3.239, 3.682], [-3.188, 5.196, 3.682], [-3.188, 3.239, 3.682], [1.595, 2.599, 4.591], [-7.971, 5.833, 4.621], [-4.785, 7.806, 4.602], [-4.783, 5.848, 4.592], [-1.594, 2.594, 4.586], [1.597, 5.834, 4.616], [-4.78, 2.595, 4.574], [-1.596, 5.835, 4.6], [-4.788, 5.199, 6.399], [-1.588, 5.183, 6.418], [-4.775, 3.245, 6.411], [1.605, 5.197, 6.452], [-7.976, 5.2, 6.458], [1.587, 3.241, 6.433], [-1.598, 3.232, 6.435], [-4.785, 8.436, 6.469], [-3.162, 7.792, 7.327], [-3.198, 5.836, 7.335], [-0.011, 5.844, 7.353], [-3.197, 2.596, 7.322], [-6.353, 5.862, 7.362], [0.003, 2.592, 7.341], [-6.405, 7.825, 7.386], [0.009, 0.636, 7.426], [-6.279, 5.178, 9.132], [-3.22, 5.206, 9.127], [-3.005, 8.44, 9.147], [-0.055, 5.205, 9.169], [-0.077, 3.268, 9.152], [-6.539, 8.44, 9.223], [-3.201, 3.25, 9.221], [-6.397, 10.375, 9.282], [-1.602, 2.624, 10.042], [1.534, 5.857, 10.147], [-1.546, 7.754, 10.19], [-1.627, 5.798, 10.157], [-7.851, 5.525, 10.282], [-4.782, 7.985, 10.384], [-4.726, 5.683, 10.368], [1.41, 2.595, 10.646], [-2.897, 5.178, 11.993], [-6.375, 5.179, 12.033], [0.738, 6.043, 12.255], [-0.715, 3.433, 12.938], [-5.907, 7.818, 13.121], [-4.805, 2.799, 12.954], [-9.383, 5.218, 13.251], [1.378, 3.93, 14.37], [-3.666, 7.168, 14.196], [-2.736, 3.012, 14.359], [-7.487, 6.265, 14.528], [-0.469, 1.798, 15.742], [-1.173, 5.706, 15.395], [-5.084, 4.605, 15.571], [-5.811, 8.525, 15.977], [1.2, 4.577, 16.875], [-2.756, 3.367, 16.835], [-3.443, 7.067, 16.767], [-7.443, 5.818, 16.951], [0.048, 0.06, 18.169], [-0.707, 3.728, 18.104], [-4.694, 2.551, 18.044], [-5.455, 6.556, 18.143], [1.71, 2.6, 19.387], [-2.333, 1.289, 19.344], [-3.078, 5.188, 19.295], [-7.097, 3.891, 19.302], [0.119, -0.031, 20.597], [-0.756, 3.93, 20.55], [-4.704, 2.665, 20.514], [-5.46, 6.331, 20.573], [-7.488, 5.954, 21.843], [1.263, 4.535, 21.747], [-2.697, 3.136, 21.805], [-3.511, 7.202, 21.735], [-5.925, 8.424, 22.982], [-0.319, 1.908, 23.071], [-1.111, 5.866, 22.982], [-5.081, 4.528, 23.055]]}, "structure_relaxed_in_r2scan": {"lattice_angstrom": [[3.188, 5.194, 0.0], [-9.565, 5.194, 0.0], [2.84, -3.489, 38.146]], "species": ["Ga", "Ga", "Ga", "Ga", "Ga", "Ga", "Ga", "Ga", "Er", "Er", "Er", "Er", "Ga", "Ga", "Ga", "N", "N", "Ga", "N", "N", "N", "N", "N", "N", "Ga", "Ga", "Ga", "Ga", "Ga", "Ga", "Ga", "N", "Ga", "N", "N", "N", "N", "N", "N", "N", "Ga", "Ga", "Ga", "Ga", "Ga", "N", "Ga", "N", "Ga", "N", "Ga", "N", "Ga", "N", "Ga", "N", "Ga", "N", "Ga", "N", "Ga", "N", "Ga", "N", "Ga", "N", "Ga", "N", "Ga", "N", "Ga", "N", "Ga", "N", "Ga", "N", "Ga", "N", "Ga", "N", "Ga", "N", "Ga", "N", "Ga", "N", "Ga", "N", "Ga", "N", "Ga", "N", "Ga", "N", "Ga", "N", "Ga", "N", "Ga", "N", "Ga", "N", "Ga", "N", "Ga", "N", "Ga", "N", "Ga", "Ga", "N", "Ga", "Ga", "N", "N", "N", "Ga", "N", "N", "Ga", "N", "Ga", "Ga", "N", "Ga", "Ga", "N", "Ga", "N", "N", "N", "Ga", "Ga", "N", "Ga", "N", "N", "Er", "N", "Er", "Er", "Er", "Er", "Ga", "Ga", "Ga", "Ga", "Ga", "Ga", "Ga", "Ga", "Er", "Er", "Er", "Er", "Ga", "Ga", "Ga", "Ga", "Ga", "Ga", "Ga", "Ga", "Er", "Er", "Er", "Er", "Ga", "Ga", "Ga", "Ga", "Ga", "Ga", "Ga", "Ga", "Er", "Er", "Er", "Er"], "cartesian_positions_angstrom": [[-4.825, 2.798, -14.166], [0.031, 0.207, -14.157], [-5.326, 7.12, -14.098], [-0.868, 3.706, -14.016], [-5.13, 5.0, -12.876], [-1.296, 5.815, -12.867], [-7.448, 5.861, -12.836], [1.122, 5.292, -12.782], [-3.072, 3.238, -12.004], [-6.418, 8.603, -11.926], [-3.336, 7.383, -11.892], [-0.001, 2.131, -11.803], [-7.93, 5.25, -10.269], [-4.824, 5.124, -10.264], [-1.573, 5.259, -10.259], [-4.795, 8.392, -10.204], [-1.582, 3.212, -10.176], [1.539, 5.161, -10.207], [-4.774, 3.143, -10.143], [1.598, 3.161, -10.105], [-3.213, 5.855, -9.269], [-0.02, 0.68, -9.252], [-6.366, 5.776, -9.215], [-0.006, 5.796, -9.201], [-6.365, 7.722, -9.152], [-3.185, 2.554, -9.154], [-3.187, 7.82, -9.116], [-0.008, 2.646, -9.076], [-3.195, 5.203, -7.41], [-6.379, 10.394, -7.404], [-6.379, 5.192, -7.368], [-6.37, 8.432, -7.351], [-0.006, 5.205, -7.353], [-3.184, 3.242, -7.347], [-3.195, 8.438, -7.313], [-0.004, 3.258, -7.284], [-7.977, 5.837, -6.455], [1.598, 5.837, -6.448], [-1.608, 5.841, -6.452], [-4.781, 5.833, -6.452], [-1.59, 7.793, -6.424], [-7.96, 7.79, -6.419], [-4.789, 7.786, -6.417], [-1.604, 2.597, -6.41], [-1.598, 5.2, -4.603], [-1.597, 3.244, -4.588], [1.597, 5.196, -4.601], [1.597, 3.241, -4.593], [-4.78, 5.197, -4.603], [-4.781, 3.241, -4.596], [-7.973, 5.198, -4.604], [-4.784, 8.435, -4.593], [-3.188, 2.599, -3.682], [0.0, 5.836, -3.682], [0.0, 2.599, -3.682], [0.0, 0.642, -3.682], [-3.188, 7.792, -3.682], [-3.188, 5.836, -3.682], [-6.377, 7.792, -3.682], [-6.377, 5.836, -3.682], [0.0, 5.196, -1.841], [0.0, 3.239, -1.841], [0.0, 0.002, -1.841], [-6.377, 8.433, -1.841], [-3.188, 5.196, -1.841], [-3.188, 3.239, -1.841], [-6.377, 5.196, -1.841], [-3.188, 8.433, -1.841], [-1.594, 2.599, -0.92], [1.594, 5.836, -0.92], [1.594, 2.599, -0.92], [-7.971, 5.836, -0.92], [-4.783, 2.599, -0.92], [-1.594, 5.836, -0.92], [-4.783, 7.792, -0.92], [-4.783, 5.836, -0.92], [1.594, 5.196, 0.92], [1.594, 3.239, 0.92], [-7.971, 5.196, 0.92], [-4.783, 8.433, 0.92], [-1.594, 5.196, 0.92], [-1.594, 3.239, 0.92], [-4.783, 5.196, 0.92], [-4.783, 3.239, 0.92], [0.0, 2.599, 1.841], [0.0, 0.642, 1.841], [-6.377, 7.792, 1.841], [-6.377, 5.836, 1.841], [-3.188, 2.599, 1.841], [0.0, 5.836, 1.841], [-3.188, 7.792, 1.841], [-3.188, 5.836, 1.841], [0.0, 0.002, 3.682], [-6.377, 8.433, 3.682], [-6.377, 5.196, 3.682], [-3.188, 8.433, 3.682], [0.0, 5.196, 3.682], [0.0, 3.239, 3.682], [-3.188, 5.196, 3.682], [-3.188, 3.239, 3.682], [1.595, 2.6, 4.614], [-7.971, 5.834, 4.606], [-4.785, 7.806, 4.62], [-4.783, 5.849, 4.575], [-1.594, 2.593, 4.605], [1.598, 5.831, 4.605], [-4.78, 2.594, 4.595], [-1.595, 5.834, 4.587], [-4.787, 5.2, 6.402], [-1.586, 5.183, 6.427], [-4.772, 3.246, 6.413], [1.606, 5.196, 6.468], [-7.974, 5.207, 6.467], [1.59, 3.241, 6.444], [-1.599, 3.231, 6.435], [-4.782, 8.444, 6.462], [-3.164, 7.801, 7.357], [-3.199, 5.844, 7.307], [-0.008, 5.838, 7.342], [-3.194, 2.593, 7.363], [-6.352, 5.869, 7.339], [-0.002, 2.592, 7.378], [-6.393, 7.832, 7.416], [0.01, 0.636, 7.411], [-6.275, 5.194, 9.135], [-3.227, 5.204, 9.111], [-3.04, 8.443, 9.158], [-0.047, 5.196, 9.187], [-0.064, 3.249, 9.172], [-6.476, 8.445, 9.242], [-3.205, 3.249, 9.205], [-6.376, 10.398, 9.305], [-1.608, 2.673, 10.152], [1.536, 5.846, 10.144], [-1.552, 7.753, 10.226], [-1.646, 5.791, 10.113], [-7.836, 5.59, 10.256], [-4.759, 7.994, 10.457], [-4.722, 5.724, 10.316], [1.456, 2.628, 10.634], [-2.879, 5.152, 11.93], [-6.369, 5.228, 12.007], [0.77, 6.028, 12.237], [-0.716, 3.503, 12.906], [-5.956, 7.784, 13.101], [-4.856, 2.821, 12.892], [-9.368, 5.092, 13.205], [1.385, 3.842, 14.344], [-3.66, 7.056, 14.113], [-2.765, 2.998, 14.27], [-7.522, 6.259, 14.486], [-0.527, 1.734, 15.623], [-1.158, 5.683, 15.343], [-5.101, 4.622, 15.508], [-5.764, 8.572, 15.921], [1.208, 4.583, 16.811], [-2.767, 3.368, 16.727], [-3.433, 7.003, 16.684], [-7.436, 5.786, 16.89], [0.025, 0.115, 18.077], [-0.7, 3.684, 17.958], [-4.712, 2.604, 17.926], [-5.476, 6.609, 18.042], [1.701, 2.602, 19.274], [-2.36, 1.273, 19.249], [-3.116, 5.164, 19.18], [-7.098, 3.902, 19.2], [0.116, -0.034, 20.475], [-0.77, 3.917, 20.384], [-4.711, 2.667, 20.383], [-5.476, 6.367, 20.457], [-7.484, 5.916, 21.705], [1.246, 4.512, 21.577], [-2.697, 3.152, 21.64], [-3.509, 7.18, 21.579], [-5.903, 8.454, 22.78], [-0.336, 1.892, 22.85], [-1.137, 5.84, 22.752], [-5.082, 4.524, 22.867]]}}], "notes_on_the_results": {"notes": ["at electron barriers under 0.29 eV the Fermi level is inside r²SCAN's own conduction band, whose electrons may hold the barrier up", "the search could add or remove atoms at the chemical potentials given, as if from a reservoir, and the interface energy includes what that gained; had the two crystals been their only source, with pure elements left over, the same cells would give 1.29 J/m², or less if those elements reacted in turn"]}, "run_times": ["structure search with the learned potential PET-MAD, 2 runs (179 atoms): 738 to 1,194 s each on 16 vCPUs (AMD EPYC).", "r²SCAN relaxation in our DFT code, 2 runs (179 atoms): 294 to 313 s each on 16 vCPUs (AMD EPYC).", "r²SCAN single point in our DFT code (179 atoms): 1,768 s on 16 vCPUs (AMD EPYC).", "r²SCAN single point in our DFT code (179 atoms): 339 s on 16 vCPUs (AMD EPYC)."]}